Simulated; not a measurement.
{"formula": "LaCuHf2N4", "space_group": "Cmcm", "property": "point defect", "of": {"defect": "O on N's site", "site": ["N", "4c", 0, 0.4417, 0.25]}, "method": {"name": "HSE06 supercell at one k-point, with the atoms held where r²SCAN left them after a search in PBEsol, and corrected for its size", "program": "VASP 6.6.1, with our DFT code for the band gap and the permittivities, and pydefect 0.10.1 for the correction"}, "notes": ["Charges from +1 to −1 were calculated, in a supercell of 80 atoms whose images lie 9.9 Å apart. There, at one mean-value k-point, away from Γ, VASP relaxed twelve defect structures with PBEsol, and then, with r²SCAN, the best at each charge that the defect held. A relaxation stops, often at its first step in the second functional, once it is predicted to gain under 4 meV more in the first or 8 meV in the second, and that gain is counted. One that runs out of steps may have up to 50 meV left. The size correction (after Kumagai and Oba) uses a static permittivity of 37 to 90 by axis, from our DFT code's perturbation theory with r²SCAN. That functional gives this crystal a direct gap of only 0.50 eV, so the permittivity is a rough one, from a coarse k-mesh that avoids the points of high symmetry. Of three sites it is on the one that is lowest at a charge of +1, by 0.03 and 0.05 eV in PBEsol. Its other charges were started only there, and on another site its levels may differ.", "Only the nearest neighbours are listed, so longer bonds may be left out.", "A shallow level's depth isn't the hybrid's own, since the model takes its mass and permittivity from the study in r²SCAN."], "caution": "Some of these results are doubtful; see the notes after them.", "values": {"host_band_gap_eV": 1.01, "stable_charges": [1, 0], "further_charges_may_be_stable": true, "transition_levels": [{"charges": "+1/0", "above_valence_band_eV": 1.01, "below_conduction_band_eV": 0.0, "kind": "shallow donor"}]}, "structure": {"cell": {"a": 3.302, "b": 10.955, "c": 11.208}, "sites": [["La", "4c", 0, 0.1028, 0.25], ["Cu", "4c", 0, 0.8375, 0.25], ["Hf", "8f", 0, 0.3657, 0.0556], ["N", "4a", 0, 0, 0], ["N", "4c", 0, 0.4417, 0.25], ["N", "8f", 0, 0.2634, 0.6051]], "relaxed_in": "r²SCAN", "starting_structure": "a calculated one from the Alexandria database"}, "ground_state": {"method": "r²SCAN", "program": "our DFT code", "energy_above_hull_meV_per_atom": 38, "magnetic_order": "none"}, "notes_on_the_results": {"notes": ["VASP then ran HSE06 on two of the defect's structures and on the perfect cell, with the atoms held. Those are the states that were stable in r²SCAN or might become so, and the hybrid hasn't tested any other charge. The valence-band top is the perfect cell's highest level, moved by r²SCAN's step from its k-point to the true top, and the gap of 1.0 eV is HSE06's by our DFT code. These values leave out spin–orbit coupling, which hardly changes the ground state's gap.", "As the Fermi level rises through the gap, the defect's charge goes from +1 to 0. (+1/0) is shallow: no deeper state of its electron was found, and a hydrogen-like model with a calculated band mass of 0.78 free-electron masses binds it by under 0.01 eV. No negative state was found to be stable in the gap.", "Counting from the valence-band top, the study from r²SCAN's energies, in the same gap, has (+1/0) shallow, under 0.01 eV from the conduction-band bottom by a hydrogen-like model.", "At a charge of +1, it has 2 Cu at 2.13 Å, 2 La at 2.41 Å and 2 Hf at 2.44 Å, where N had 2 Cu at 2.01 Å, 2 Hf at 2.33 Å and 2 La at 2.42 Å.", "In HSE06 some of the charge is in a band at a charge of 0, so that state is left out.", "At a charge of −1 the extra electrons spread widely from each of the search's usual starting structures that settled in PBEsol, whose conduction band lies too low. So four distorted starting structures were relaxed again at a k-point where that band lies 0.35 eV higher. None gave a settled structure with those electrons localised in the gap. A DX centre isn't ruled out.", "These further numbers aren't settled. A state at a charge of 0 isn't counted, since some of the charge is in a band. If it is counted, then by HSE06's own states, at +1 and 0, (+1/0) lies 0.18 eV inside the conduction band. The energy of so spread an electron depends on the cell. At its one k-point, the perfect crystal's lowest empty level lies 0.38 eV above the conduction-band bottom, and the electron gains up to 0.13 eV by exchange with itself.", "The remaining notes are on the crystal's structure and ground state.", "In r²SCAN, a gap as narrow as this crystal's is often half the real one, or less."], "on_the_method": {"known_error": "Twenty donors' levels were 0.13 eV from measured ones on average, but the eight deeper than 0.1 eV were 0.3 off and the worst 1.2."}}, "run_times": {"this_property": ["Our DFT code, r²SCAN single point (16 atoms, 48 k-points): 12 s on 4 vCPUs (AMD EPYC).", "Our DFT code, HSE06 single point with band energies (16 atoms, 96 k-points, bands at 2 k-points): 3.9 min on 16 vCPUs (AMD EPYC).", "Our DFT code, r²SCAN single point with band energies (16 atoms, 96 k-points, bands at 4 k-points): 17 s on 4 vCPUs (AMD EPYC).", "Our DFT code, r²SCAN DFPT permittivity and Born charges with their ground state (16 atoms, 40 k-points): 3.6 min on 16 vCPUs (AMD EPYC).", "Our DFT code, r²SCAN DFPT Γ-point phonons with their ground state (16 atoms, 40 k-points): 23 min on 16 vCPUs (AMD EPYC).", "pydefect, finite-size charge corrections, 12 runs: 2 to 4 s each on 4 vCPUs, summing to 27 s.", "Its runs, timed or not, include those on the perfect crystal, and the semilocal search for the defect's structures."]}}